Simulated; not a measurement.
{"formula": "Ca3AgAl3Ge2", "space_group": "P-62m", "property": "plasma frequency and Fermi velocity", "method": {"name": "r²SCAN", "program": "The DFT code and BoltzTraP2 26.3.1", "known_error": "In our tests on 28 metals, its plasma frequencies missed the measured ones by 13% in the median and were mostly too high, most of all in the magnets Fe and FeSn, at 1.7 and 2.6 times the measured."}, "notes": ["BoltzTraP2 interpolated the bands from 112 irreducible k-points. The sums over the Fermi surface are at 300 K, without spin–orbit coupling. The plasma frequency is Drude's, unscreened. All electrons are taken to have one mean free path λ, which isn't calculated. Correlations that make electrons heavier are left out."], "structure": {"cell": {"a": 7, "c": 4.448}, "sites": [["Ca", "3f", 0.4281, 0, 0], ["Ag", "1a", 0, 0, 0], ["Al", "3g", 0.7618, 0, 0.5], ["Ge", "2d", "1/3", "2/3", 0.5]], "relaxed_in": "r²SCAN", "starting_structure": "a calculated one from the Alexandria database"}, "values": {"plasma_frequency_eV": 2.67, "rms_fermi_velocity_1e5_m_per_s": 6.08, "resistivity_times_mean_free_path_1e-16_ohm_m2": 43.0, "lowest_plasma_frequency_eV": 2.57, "highest_plasma_frequency_eV": 2.71, "resistivity_times_mean_free_path_along_best_axis_1e-16_ohm_m2": 41.8, "resistivity_times_mean_free_path_along_worst_axis_1e-16_ohm_m2": 43.6}, "ground_state": {"method": "r²SCAN", "program": "dft", "energy_above_hull_meV_per_atom": 0, "magnetic_order": "none"}, "notes_on_the_results": {"notes": ["The plasma frequency is 2.71 eV in the ab plane and 2.57 along c, with a root mean square of 2.67. On their own k-mesh, these sums have 0.15 states per eV and atom at the Fermi level.", "The resistivity times λ is 43.6 × 10⁻¹⁶ Ω m² in the ab plane and 41.8 along c, with a harmonic mean of 43.0."]}, "run_times": {"this_property": ["r²SCAN single point with band energies (9 atoms, 324 k-points, bands at 48 k-points): 18 s on 4 vCPUs (AMD EPYC).", "r²SCAN single point with band energies, 2 runs (9 atoms, 324 k-points): 13 s (bands at 112 k-points) and 17 s (bands at 320 k-points) on 16 vCPUs (AMD EPYC).", "BoltzTraP2, band interpolation and Boltzmann transport, 2 runs (9 atoms, 5 bands): 4 s (48 irreducible k-points) and 5 s (112 irreducible k-points) on 4 vCPUs (AMD EPYC).", "Together these used 9.8 vCPU-minutes."]}}